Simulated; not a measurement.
{"subject": "A step of wet etching: the Ge–Si bond of GeH(SiH₃)F–SiH₃, attacked in water by water, with 3 further water molecules", "context": "The cluster is a free molecule that stands for one site of SiGe, with no lattice to hold it. The etchant is met in rinses and every aqueous bath. Clusters and etchants are crossed systematically, so this needn't be a workable etch, and one step's rate isn't a film's etch rate.", "cluster_smiles": "[F][GeH:1]([SiH3])[SiH3:2]", "etchant_smiles": "[OH2:3]", "numbered_atoms": "1 is the centre, 2 leaves it, and 3 or an atom like it attacks. Protons on N, O, S and halogens are free to move, so the names are of the starting forms.", "total_charge": 0, "method": {"search": "A learned potential (OrbMol-v2), with a correction for the solvent that we fitted to DFT, searched at random for the complexes, intermediates and saddles, with protons passing directly or by way of the other molecules. It kept only paths on which the named etchant breaks the named bond, though a water may bind the centre too, and which leave the cluster's other bonds whole. So an attack by another of the molecules, on another bond or on a capping group may be faster. Most of that search ran on a quicker network that we taught to copy the potential, which then refined the lowest. All structures are closed shells, so no path by way of radicals, or of the solid's own electrons and holes, was searched.", "structures_and_vibrations": "B3LYP-D4 in PySCF, in a C-PCM continuum of water with SMD's radii (but at least 2 Å for metals), then converged the lowest candidates, followed each saddle downhill to both its ends by relaxations in short steps, and gave the vibrations, by differences of its forces. Its basis is def2-SVP on H to F, and def2-TZVP on heavier atoms without the main groups' f functions, with diffuse functions on N, chalcogens and halogens. Every structure, vibration and energy here is from DFT or beyond. ", "energies": "Final energies are single points by PySCF, in the def2-TZVPD basis with density fitting, in SMD's continuum of water at 25 °C, with SMD18's radii for Br and I and at least 2 Å for each metal. Elements past Kr have def2's scalar-relativistic core potentials, and there is no other relativity, no spin–orbit coupling and no counterpoise correction. The second continuum is C-PCM, with 1.2 times the van der Waals radii (1.32 Å for H, and at least 2.4 Å for metals) and no surface tensions. The values in a vacuum are on the same structures. There most ions with two or more negative charges don't bind their last electrons, which only the basis holds in. CCSD(T) is a composite estimate of its basis limit in a vacuum, with ωB97M-V's solvation energy added: Hartree–Fock in quadruple zeta, MP2's correlation extrapolated from triple and quadruple zeta (both by PySCF), and Psi4's DLPNO-CCSD(T) less its local MP2 in triple zeta, with its normal cut-offs, but for a tight one on pairs and looser ones on triples. The bases are jun-cc-pV(n+d)Z for H, B to F and Al to Cl, cc-pwCVnZ for the d block, and aug-cc-pwCVnZ less its highest diffuse shell for the heavier p block, with core potentials from Cu on. The d block's outer cores and the heavier p block's d shells are correlated, and other cores are frozen. On 14 small reactions of ours, the local approximation was 0.014 eV (0.6% of their mean size) from canonical CCSD(T) on average, and at most 0.04 eV (3%), and bound every complex a little too weakly.", "charges_and_bond_orders": "Charges, Wiberg's bond orders (both in intrinsic atomic orbitals) and frontier levels are ωB97M-V's in SMD. Atoms are numbered by their lines in that point's own structure, and angles are in degrees.", "free_energies": "A free energy adds to each method's energy the zero-point and thermal terms of a rigid rotor and harmonic oscillator, with Grimme's free-rotor entropy for soft modes, at 1 mol/L. Each state is the lowest arrangement that was found for it, with no symmetry number or entropy of conformers, so values are for one bond. Changes of conformer and of hydrogen bonds, the moves of protons away from an intermediate's centre or within the reactants' and products' complexes, and a metal's uptake of water are all taken to be fast.", "barriers_and_rates": "The barrier is the largest rise in free energy along the path, from the separate reactants, their complex, or any intermediate that is reached before that rise's top. B3LYP-D4, with estimated thermal terms, judges which minima off the path are so reached. But where such a minimum seemed deep enough to raise the barrier, and its way in lay within about 30 kJ/mol of that top, ωB97M-V at 25 °C settles it for all methods. Every method's barrier is along the path that is lowest by ωB97M-V, which needn't be its own lowest. Rates are Eyring's, with no tunnelling or recrossing. The continuum is that of pure water at 25 °C at every temperature, which is a rough stand-in for a hot or concentrated bath, and its own entropy is counted in the energy. Bringing molecules together costs a gas's entropy here, so a barrier from the separate reactants probably grows too fast with temperature, by roughly 15 kJ/mol in 100 K, and these rates give no reliable activation energy."}, "known_errors": "These calculations missed their check against measurements, in every method. On 31 measured rates of molecules in water, ωB97M-V's barriers are 13 kJ/mol (17%) off on average, which is over a hundredfold in rate. It orders 49 of 53 clearly different pairs of molecules' rates rightly, but its differences are about as far off as the measured ones are large. Against 19 etch rates of Si, Ge and their compounds, each taken as one site's barrier, it's 27 kJ/mol (30%) off, and orders only 16 of 21 clear pairs rightly, so it doesn't predict selectivities. Its 22 activation energies are 30 kJ/mol (51%) too low on average. No molecule tested an oxidation, fluoride's attack on Si, or any bond of Si or Ge but Si–O, and nothing tested HfO₂, ZrO₂, a low-k film or any III–V compound but AlN. For bonds of Ge, ωB97M-V rightly makes SiGe slower than Si in TMAH, but with a barrier 40 kJ/mol (46%) too high. That of Ge in H₂O₂ is 57 (83%) too high, which wrongly makes it slower than Si there, though it really etches far faster. In our own tests, three new searches in place of the one, with an earlier and less thorough way of following them up, moved 102 barriers by 4 kJ/mol (6%) on average, 13 of them by over 10, and by at most 26. Converging and vibrating the structures again in a triple-zeta basis on every atom moved 21 smaller cases' barriers by 1.2 kJ/mol (1.4%) on average, and by at most 4. The forces leave out the grid's response. Adding it, on a finer grid, moved 34 structures' free energies by 0.3 kJ/mol on average (0.4% of a typical barrier), and by at most 3.", "separate_reactants": {"about": "The zero of every level is the cluster alone at 1 mol/L, and the etchant together with its waters at 13.8 mol/L, which is pure water's 55.3 shared among such clusters, each in the continuum.", "cluster": {"centre": "Ge2", "centre's_charge": 0.55, "centre's_neighbours": [{"atoms": "Ge2–Si4", "group": "SiH₃, which leaves", "length_ang": 2.4, "bond_order": 0.97, "charge": 0.44}, {"atoms": "Ge2–F1", "group": "F", "length_ang": 1.828, "bond_order": 0.58, "charge": -0.61, "hydrogen_bonds_accepted": 0, "angle_from_the_leaving_atom": 104}, {"atoms": "Ge2–Si3", "group": "SiH₃", "length_ang": 2.4, "bond_order": 0.97, "charge": 0.44, "angle_from_the_leaving_atom": 118}, {"atoms": "Ge2–H5", "group": "H", "length_ang": 1.543, "bond_order": 0.94, "charge": -0.08, "angle_from_the_leaving_atom": 113}], "highest_filled_eV": -9.676, "lowest_empty_eV": 0.758}, "etchant_with_its_waters": {"molecules": "4 H₂O", "highest_filled_eV": -11.552}}, "mechanism": "associative: the centre takes a new group, and the bond breaks afterwards", "lowest_path_found": [{"point": "the reactants' complex", "molecules": "GeSi₂H₇F + 4 H₂O", "free_energy_at_25_C_kJ_per_mol": {"ωB97M-V": 16.5, "PBE0-D3(BJ)": 22.0, "r²SCAN-D4": 17.7, "LC-ωPBE-D3(BJ)": 18.7, "ωB97M-V in C-PCM": 16.5}, "energy_without_thermal_terms_by_ωB97M-V_kJ_per_mol": -30.2, "centre": "Ge2", "centre's_charge": 0.5, "centre's_neighbours": [{"atoms": "Ge2–Si4", "group": "SiH₃, which leaves", "length_ang": 2.397, "bond_order": 0.97, "charge": 0.44}, {"atoms": "Ge2–F1", "group": "F", "length_ang": 1.897, "bond_order": 0.47, "charge": -0.62, "hydrogen_bonds_accepted": 1, "angle_from_the_leaving_atom": 98}, {"atoms": "Ge2–Si3", "group": "SiH₃", "length_ang": 2.394, "bond_order": 0.97, "charge": 0.45, "angle_from_the_leaving_atom": 119}, {"atoms": "Ge2–H9", "group": "H", "length_ang": 1.535, "bond_order": 0.94, "charge": -0.07, "angle_from_the_leaving_atom": 119}]}, {"point": "held point 1", "what": "No lower saddle was found for this part, in which Ge2–O7 forms. In its place this is the structure relaxed with Ge2–O7 held apart, from which DFT falls to the bonded side when it's let go.", "force_left_on_that_bond_eV_per_ang": 0.07, "free_energy_at_25_C_kJ_per_mol": {"ωB97M-V": 24.0, "PBE0-D3(BJ)": 28.2, "r²SCAN-D4": 25.9, "LC-ωPBE-D3(BJ)": 25.2, "ωB97M-V in C-PCM": 28.5}, "energy_without_thermal_terms_by_ωB97M-V_kJ_per_mol": -20.3, "centre": "Ge2", "centre's_charge": 0.52, "centre's_neighbours": [{"atoms": "Ge2–Si4", "group": "SiH₃, which leaves", "length_ang": 2.402, "bond_order": 0.97, "charge": 0.44}, {"atoms": "Ge2–F1", "group": "F", "length_ang": 1.853, "bond_order": 0.54, "charge": -0.59, "hydrogen_bonds_accepted": 1, "angle_from_the_leaving_atom": 102}, {"atoms": "Ge2–Si3", "group": "SiH₃", "length_ang": 2.401, "bond_order": 0.97, "charge": 0.44, "angle_from_the_leaving_atom": 126}, {"atoms": "Ge2–O7", "group": "OH₂", "length_ang": 3.458, "bond_order": 0, "charge": -0.83, "hydrogen_bonds_accepted": 0, "angle_from_the_leaving_atom": 67}, {"atoms": "Ge2–H9", "group": "H", "length_ang": 1.545, "bond_order": 0.95, "charge": -0.07, "angle_from_the_leaving_atom": 112}]}, {"point": "intermediate 1", "what": "an adduct", "molecules": "GeSi₂H₉OF + 3 H₂O", "free_energy_at_25_C_kJ_per_mol": {"ωB97M-V": 12.6, "PBE0-D3(BJ)": 17.7, "r²SCAN-D4": 13.9, "LC-ωPBE-D3(BJ)": 14.5, "ωB97M-V in C-PCM": 12.4}, "energy_without_thermal_terms_by_ωB97M-V_kJ_per_mol": -31.3, "centre": "Ge2", "centre's_charge": 0.5, "centre's_neighbours": [{"atoms": "Ge2–Si4", "group": "SiH₃, which leaves", "length_ang": 2.394, "bond_order": 0.97, "charge": 0.43}, {"atoms": "Ge2–F1", "group": "F", "length_ang": 1.899, "bond_order": 0.47, "charge": -0.62, "hydrogen_bonds_accepted": 1, "angle_from_the_leaving_atom": 99}, {"atoms": "Ge2–Si3", "group": "SiH₃", "length_ang": 2.391, "bond_order": 0.97, "charge": 0.45, "angle_from_the_leaving_atom": 119}, {"atoms": "Ge2–O7", "group": "OH₂", "length_ang": 2.505, "bond_order": 0.17, "charge": -0.76, "hydrogen_bonds_accepted": 0, "angle_from_the_leaving_atom": 84}, {"atoms": "Ge2–H9", "group": "H", "length_ang": 1.535, "bond_order": 0.94, "charge": -0.08, "angle_from_the_leaving_atom": 118}], "imaginary_modes_counted_as_real_per_cm": ["16i"]}, {"point": "saddle 1", "what": "Between the two ends of its descents, Ge2–Si4 breaks and H16 moves from O5 to O8.", "unstable_mode_per_cm": "551i", "that_mode_mostly_changes": ["O5–H16", "O8–H16"], "free_energy_at_25_C_kJ_per_mol": {"ωB97M-V": 163.7, "PBE0-D3(BJ)": 154.5, "r²SCAN-D4": 150.4, "LC-ωPBE-D3(BJ)": 169.2, "ωB97M-V in C-PCM": 177.4}, "energy_without_thermal_terms_by_ωB97M-V_kJ_per_mol": 129.7, "centre": "Ge2", "centre's_charge": 1.03, "centre's_neighbours": [{"atoms": "Ge2–Si4", "group": "SiH₃, which leaves", "length_ang": 3.512, "bond_order": 0.1, "charge": -0.27}, {"atoms": "Ge2–F1", "group": "F", "length_ang": 1.812, "bond_order": 0.58, "charge": -0.61, "hydrogen_bonds_accepted": 0, "angle_from_the_leaving_atom": 166}, {"atoms": "Ge2–Si3", "group": "SiH₃", "length_ang": 2.398, "bond_order": 0.94, "charge": 0.45, "angle_from_the_leaving_atom": 80}, {"atoms": "Ge2–O5", "group": "OH", "length_ang": 1.849, "bond_order": 0.67, "charge": -0.76, "hydrogen_bonds_accepted": 1, "angle_from_the_leaving_atom": 94}, {"atoms": "Ge2–H9", "group": "H", "length_ang": 1.53, "bond_order": 0.92, "charge": -0.07, "angle_from_the_leaving_atom": 66}], "other_changing_bonds": [{"atoms": "O5–H16", "length_ang": 1.233, "bond_order": 0.4}, {"atoms": "O8–H16", "length_ang": 1.183, "bond_order": 0.44}]}, {"point": "intermediate 2", "what": "an intermediate with the bond broken and a new group on the centre", "molecules": "GeSiH₅OF + SiH₃⁻ + H₃O⁺ + 2 H₂O", "free_energy_at_25_C_kJ_per_mol": {"ωB97M-V": 159.0, "PBE0-D3(BJ)": 151.3, "r²SCAN-D4": 147.2, "LC-ωPBE-D3(BJ)": 169.7, "ωB97M-V in C-PCM": 171.5}, "energy_without_thermal_terms_by_ωB97M-V_kJ_per_mol": 119.8, "centre": "Ge2", "centre's_charge": 1.05, "centre's_neighbours": [{"atoms": "Ge2–Si4", "group": "SiH₃, which leaves", "length_ang": 4.198, "bond_order": 0, "charge": -0.23}, {"atoms": "Ge2–F1", "group": "F", "length_ang": 1.828, "bond_order": 0.55, "charge": -0.58, "hydrogen_bonds_accepted": 1, "angle_from_the_leaving_atom": 98}, {"atoms": "Ge2–Si3", "group": "SiH₃", "length_ang": 2.398, "bond_order": 0.94, "charge": 0.43, "angle_from_the_leaving_atom": 70}, {"atoms": "Ge2–O5", "group": "OH", "length_ang": 1.803, "bond_order": 0.78, "charge": -0.82, "hydrogen_bonds_accepted": 1, "angle_from_the_leaving_atom": 46}, {"atoms": "Ge2–H9", "group": "H", "length_ang": 1.532, "bond_order": 0.93, "charge": -0.08, "angle_from_the_leaving_atom": 149}], "imaginary_modes_counted_as_real_per_cm": ["30i"]}, {"point": "saddle 2", "what": "Between the two ends of its descents, H16 moves from O5 to Si4 and H17 moves from O6 to O5.", "unstable_mode_per_cm": "1054i", "that_mode_mostly_changes": ["O5–H16", "Si4–H16"], "free_energy_at_25_C_kJ_per_mol": {"ωB97M-V": 159.7, "PBE0-D3(BJ)": 147.8, "r²SCAN-D4": 138.3, "LC-ωPBE-D3(BJ)": 165.4, "ωB97M-V in C-PCM": 169.7}, "energy_without_thermal_terms_by_ωB97M-V_kJ_per_mol": 130.9, "centre": "Ge2", "centre's_charge": 1.04, "centre's_neighbours": [{"atoms": "Ge2–Si4", "group": "SiH₃, which leaves", "length_ang": 4.125, "bond_order": 0, "charge": -0.04}, {"atoms": "Ge2–F1", "group": "F", "length_ang": 1.834, "bond_order": 0.54, "charge": -0.59, "hydrogen_bonds_accepted": 1, "angle_from_the_leaving_atom": 102}, {"atoms": "Ge2–Si3", "group": "SiH₃", "length_ang": 2.399, "bond_order": 0.94, "charge": 0.42, "angle_from_the_leaving_atom": 71}, {"atoms": "Ge2–O5", "group": "OH", "length_ang": 1.785, "bond_order": 0.83, "charge": -0.86, "hydrogen_bonds_accepted": 1, "angle_from_the_leaving_atom": 43}, {"atoms": "Ge2–H9", "group": "H", "length_ang": 1.535, "bond_order": 0.92, "charge": -0.09, "angle_from_the_leaving_atom": 147}], "other_changing_bonds": [{"atoms": "Si4–H16", "length_ang": 1.891, "bond_order": 0.49}, {"atoms": "O5–H16", "length_ang": 1.188, "bond_order": 0.44}, {"atoms": "O5–H17", "length_ang": 1.402, "bond_order": 0.27}, {"atoms": "O6–H17", "length_ang": 1.076, "bond_order": 0.57}]}, {"point": "the products' complex", "molecules": "GeSiH₅OF + SiH₄ + 3 H₂O", "free_energy_at_25_C_kJ_per_mol": {"ωB97M-V": -5.1, "PBE0-D3(BJ)": 7.8, "r²SCAN-D4": -2.1, "LC-ωPBE-D3(BJ)": -0.5, "ωB97M-V in C-PCM": 0.2}, "energy_without_thermal_terms_by_ωB97M-V_kJ_per_mol": -39.2, "centre": "Ge2", "centre's_charge": 1.07, "centre's_neighbours": [{"atoms": "Ge2–Si4", "group": "SiH₄, which leaves", "length_ang": 4.282, "bond_order": 0, "charge": 0.56}, {"atoms": "Ge2–F1", "group": "F", "length_ang": 1.811, "bond_order": 0.58, "charge": -0.61, "hydrogen_bonds_accepted": 0}, {"atoms": "Ge2–Si3", "group": "SiH₃", "length_ang": 2.402, "bond_order": 0.94, "charge": 0.42}, {"atoms": "Ge2–O5", "group": "OH", "length_ang": 1.794, "bond_order": 0.8, "charge": -0.85, "hydrogen_bonds_accepted": 1}, {"atoms": "Ge2–H9", "group": "H", "length_ang": 1.533, "bond_order": 0.92, "charge": -0.09}], "imaginary_modes_counted_as_real_per_cm": ["12i"]}], "barrier": {"at_25_C_kJ_per_mol": {"ωB97M-V": 163.7, "PBE0-D3(BJ)": 154.5, "r²SCAN-D4": 150.4, "LC-ωPBE-D3(BJ)": 169.7, "ωB97M-V in C-PCM": 177.4}, "range_over_the_methods_kJ_per_mol": 27.0, "that_range_as_percent_of_ωB97M-V's_barrier": 16, "by_ωB97M-V_it_runs": "from the separate reactants to saddle 1", "its_parts_by_ωB97M-V_kJ_per_mol": {"energy_in_a_vacuum": 167.5, "the_continuum": -37.9, "zero_point_energy": -9.2, "thermal_enthalpy": -0.4, "minus_T_times_entropy": 43.6}, "the_same_rise_by_the_structures'_B3LYP-D4_kJ_per_mol": 173.9}, "rates": [{"celsius": 25, "barrier_by_ωB97M-V_kJ_per_mol": 163.7, "log10_of_the_rate_per_second_in_pure_water": {"ωB97M-V": -15.9, "PBE0-D3(BJ)": -14.3, "r²SCAN-D4": -13.6, "LC-ωPBE-D3(BJ)": -16.9, "ωB97M-V in C-PCM": -18.3}}, {"celsius": 80, "barrier_by_ωB97M-V_kJ_per_mol": 172.3, "log10_of_the_rate_per_second_in_pure_water": {"ωB97M-V": -12.6, "PBE0-D3(BJ)": -11.3, "r²SCAN-D4": -10.7, "LC-ωPBE-D3(BJ)": -13.5, "ωB97M-V in C-PCM": -14.7}}, {"celsius": 160, "barrier_by_ωB97M-V_kJ_per_mol": 185.0, "log10_of_the_rate_per_second_in_pure_water": {"ωB97M-V": -9.3, "PBE0-D3(BJ)": -8.2, "r²SCAN-D4": -7.8, "LC-ωPBE-D3(BJ)": -10.0, "ωB97M-V in C-PCM": -11.0}}], "another_path": {"mechanism": "direct: no adduct of the new group was found to lie on the path", "points": ["the reactants' complex", {"point": "saddle 3", "what": "Between the two ends of its descents, Ge2–O5 forms, Ge2–Si4 breaks, H16 moves from O5 to O8, H20 moves from O7 to Si4 and H23 moves from O8 to O7.", "unstable_mode_per_cm": "76i", "that_mode_mostly_changes": ["Ge2–Si4", "Si4–H20"], "free_energy_at_25_C_kJ_per_mol": {"ωB97M-V": 167.5, "PBE0-D3(BJ)": 161.2, "r²SCAN-D4": 156.8, "LC-ωPBE-D3(BJ)": 174.1, "ωB97M-V in C-PCM": 178.0}, "energy_without_thermal_terms_by_ωB97M-V_kJ_per_mol": 131.3, "centre": "Ge2", "centre's_charge": 1.02, "centre's_neighbours": [{"atoms": "Ge2–Si4", "group": "SiH₃, which leaves", "length_ang": 3.51, "bond_order": 0.12, "charge": -0.21}, {"atoms": "Ge2–F1", "group": "F", "length_ang": 1.828, "bond_order": 0.55, "charge": -0.62, "hydrogen_bonds_accepted": 0, "angle_from_the_leaving_atom": 177}, {"atoms": "Ge2–Si3", "group": "SiH₃", "length_ang": 2.398, "bond_order": 0.94, "charge": 0.43, "angle_from_the_leaving_atom": 75}, {"atoms": "Ge2–O5", "group": "OH", "length_ang": 1.822, "bond_order": 0.74, "charge": -0.83, "hydrogen_bonds_accepted": 1, "angle_from_the_leaving_atom": 83}, {"atoms": "Ge2–H9", "group": "H", "length_ang": 1.529, "bond_order": 0.92, "charge": -0.09, "angle_from_the_leaving_atom": 83}], "other_changing_bonds": [{"atoms": "Si4–H20", "length_ang": 2.15, "bond_order": 0.26}, {"atoms": "O7–H20", "length_ang": 1.057, "bond_order": 0.61}, {"atoms": "O7–H23", "length_ang": 1.034, "bond_order": 0.64}, {"atoms": "O8–H23", "length_ang": 1.525, "bond_order": 0.19}]}, "the products' complex"], "barrier_at_25_C_kJ_per_mol": {"ωB97M-V": 167.5, "PBE0-D3(BJ)": 161.2, "r²SCAN-D4": 156.8, "LC-ωPBE-D3(BJ)": 174.1, "ωB97M-V in C-PCM": 178.0}}, "net_reaction": {"about": "That bond's reaction with the neutral reagent, between separate molecules in the continuum with no explicit water, each at 1 mol/L but for water, which is pure. Against eight measured equilibria, ωB97M-V's net reactions are 28 kJ/mol (109%) too favourable for the four in which HF replaces a borate's OH, and 6 (47%) off on average for the rest.", "smiles": "O + [F][GeH]([SiH3])[SiH3] >> [OH][GeH]([F])[SiH3] + [SiH4]", "free_energy_at_25_C_kJ_per_mol": {"ωB97M-V": -34.5, "PBE0-D3(BJ)": -19.5, "r²SCAN-D4": -31.5, "LC-ωPBE-D3(BJ)": -25.9, "CCSD(T)": -28.5, "ωB97M-V in C-PCM": -34.8}, "energy_without_thermal_terms_by_ωB97M-V_kJ_per_mol": -16.6}, "other_saddles_or_held_points": {"about": "These are the structures' own B3LYP-D4 energies, with no thermal terms, above the reactants' complex. None is on the paths above.", "list": [{"between": ["the reactants' complex", "an adduct"], "is_a_saddle": true, "energy_kJ_per_mol": 59.5, "changing_bonds_ang": ["Ge–O 2.06", "O–H 1.11", "O–H 1.34", "O–H 1.03", "O–H 1.54"]}, {"between": ["the products' complex", "a side reaction's product"], "is_a_saddle": true, "energy_kJ_per_mol": 166.0, "changing_bonds_ang": ["F–Ge 1.83", "Ge–Si 3.48", "Si–H 1.48", "Si–H 2.16", "O–H 1.52", "O–H 1.03", "O–H 1.05"]}, {"between": ["the products' complex", "intermediate 1"], "is_a_saddle": true, "energy_kJ_per_mol": 166.0, "changing_bonds_ang": ["Ge–Si 3.42", "Si–H 2.20", "O–H 1.57", "O–H 1.04", "O–H 1.17", "O–H 1.25"]}, {"between": ["intermediate 1", "an intermediate with the bond broken and a new group on the centre"], "is_a_saddle": false, "energy_kJ_per_mol": 167.2, "changing_bonds_ang": ["Ge–Si 3.91"]}]}, "starts_in_the_search": 8290, "series": ["Ge(SiH₃)–SiH₃, with H or F on the centre, in which what changes is the number of F groups on the centre", "GeH(SiH₃)F–SiH₃ with each etchant"], "structures_ang": {"the separate cluster": ["F 0.596 1.262 1.835", "Ge -0.312 0.714 0.346", "Si 1.343 0.809 -1.389", "Si -1.182 -1.435 0.966", "H -1.403 1.798 0.210", "H 0.710 0.418 -2.673", "H 1.881 2.188 -1.490", "H 2.442 -0.135 -1.065", "H -2.054 -1.297 2.159", "H -0.053 -2.347 1.273", "H -1.967 -1.975 -0.172"], "the reactants' complex": ["F -2.073 0.468 1.270", "Ge -1.052 -0.215 -0.176", "Si -2.795 -1.094 -1.562", "Si 0.010 1.832 -0.831", "O 2.205 0.569 1.737", "O 2.694 -1.008 -0.467", "O 0.457 -1.161 -1.999", "O -0.150 1.022 3.118", "H -0.251 -1.227 0.654", "H -2.806 -0.361 -2.853", "H -2.558 -2.536 -1.826", "H -4.109 -0.925 -0.893", "H -0.758 2.408 -1.965", "H -0.021 2.790 0.302", "H 1.410 1.615 -1.264", "H 1.346 0.712 2.205", "H 2.567 1.458 1.602", "H 2.472 -0.464 0.329", "H 2.985 -1.862 -0.115", "H 0.271 -2.094 -2.183", "H 1.310 -1.167 -1.490", "H -0.231 0.411 3.865", "H -0.923 0.826 2.544"], "held point 1": ["F -1.838 2.113 0.692", "Ge -1.851 0.443 -0.111", "Si -0.593 0.926 -2.097", "Si -1.130 -0.974 1.690", "O 1.735 -1.578 -1.004", "O 0.738 2.464 1.636", "O -0.789 -2.674 -1.163", "O 2.408 0.471 0.702", "H -3.357 0.271 -0.410", "H 0.778 1.358 -1.739", "H -1.293 2.041 -2.786", "H -0.550 -0.256 -2.989", "H -1.991 -2.180 1.737", "H -1.316 -0.195 2.942", "H 0.290 -1.363 1.561", "H 1.929 -0.812 -0.409", "H 2.071 -1.314 -1.873", "H 0.690 2.421 2.603", "H -0.194 2.439 1.339", "H -0.784 -3.438 -0.568", "H 0.118 -2.292 -1.092", "H 3.156 0.964 0.334", "H 1.774 1.165 1.008"], "intermediate 1": ["F -2.248 0.746 0.912", "Ge -1.091 -0.055 -0.363", "Si -2.649 -0.689 -2.063", "Si 0.376 1.797 -0.754", "O 1.873 -0.174 2.315", "O 2.517 -1.521 -0.002", "O 0.531 -1.286 -1.821", "O -0.462 1.195 2.930", "H -0.598 -1.175 0.563", "H -3.961 -0.038 -1.817", "H -2.130 -0.255 -3.384", "H -2.828 -2.162 -2.068", "H 0.463 2.037 -2.217", "H -0.162 3.014 -0.094", "H 1.734 1.515 -0.230", "H 2.019 -0.726 3.098", "H 1.023 0.296 2.492", "H 2.239 -1.054 0.825", "H 2.655 -2.442 0.264", "H 1.311 -1.402 -1.216", "H 0.876 -0.866 -2.624", "H -1.190 1.094 2.279", "H -0.296 2.149 2.974"], "saddle 1": ["F -0.497 -0.560 3.535", "Ge -0.319 -0.717 1.739", "Si 2.058 -0.724 1.420", "Si -0.135 -1.844 -1.583", "O -1.117 0.891 1.296", "O 0.681 1.473 -1.850", "O -2.536 0.500 -0.870", "O 0.364 2.598 0.450", "H -1.326 -1.814 1.390", "H 2.402 -0.255 0.063", "H 2.521 -2.110 1.655", "H 2.615 0.186 2.450", "H -1.198 -2.892 -1.865", "H 0.678 -2.637 -0.568", "H 0.753 -2.082 -2.794", "H -0.375 1.799 0.913", "H -1.782 0.773 0.543", "H 1.610 1.347 -2.102", "H 0.329 0.553 -1.706", "H -1.835 -0.127 -1.196", "H -3.335 -0.043 -0.782", "H 0.542 2.237 -0.488", "H -0.096 3.449 0.352"], "intermediate 2": ["F 0.996 0.547 2.221", "Ge -0.404 -0.623 2.111", "Si 0.615 -2.792 2.022", "Si 0.116 -1.803 -1.883", "O -1.203 -0.167 0.561", "O 0.967 3.005 1.001", "O -0.266 1.760 -2.798", "O -1.047 2.198 -0.376", "H -1.328 -0.131 3.230", "H 0.905 -3.213 3.416", "H 1.869 -2.677 1.246", "H -0.337 -3.729 1.385", "H -0.567 -2.946 -2.621", "H 1.521 -2.385 -1.837", "H 0.335 -0.906 -3.108", "H -1.162 1.255 0.032", "H -0.811 -0.725 -0.221", "H 0.775 3.719 1.629", "H 1.075 2.197 1.546", "H -0.089 0.800 -2.880", "H -0.945 1.949 -3.466", "H -0.260 2.610 0.136", "H -0.752 2.054 -1.345"], "saddle 2": ["F -1.109 1.382 1.833", "Ge -1.917 -0.076 1.067", "Si -3.308 0.867 -0.646", "Si 0.031 -0.360 -2.559", "O -0.560 -1.016 0.391", "O 1.701 -0.977 1.403", "O 3.254 -0.622 -0.671", "O 1.478 1.241 2.735", "H -2.470 -0.810 2.297", "H -4.560 1.353 -0.016", "H -3.609 -0.183 -1.647", "H -2.574 1.994 -1.264", "H -0.406 0.960 -3.152", "H 1.522 -0.294 -2.857", "H -0.404 -1.318 -3.645", "H -0.364 -0.761 -0.753", "H 0.708 -1.020 0.990", "H 1.714 -0.126 1.960", "H 2.332 -0.849 0.621", "H 3.821 -1.385 -0.867", "H 2.668 -0.538 -1.448", "H 1.520 1.144 3.699", "H 0.532 1.394 2.529"], "the products' complex": ["F 2.287 -1.017 3.125", "Ge 1.111 -1.277 1.771", "Si 2.475 -1.783 -0.141", "Si -1.181 -1.052 -1.838", "O 0.271 0.305 1.684", "O -2.344 0.950 1.267", "O -1.541 2.649 -0.739", "O 1.083 2.081 -0.182", "H 0.097 -2.259 2.369", "H 2.987 -0.509 -0.696", "H 3.589 -2.645 0.319", "H 1.649 -2.496 -1.143", "H -1.050 -2.097 -2.883", "H -0.024 -0.129 -1.918", "H -2.441 -0.298 -2.044", "H -1.443 0.597 1.468", "H 0.658 0.935 1.015", "H -1.201 -1.697 -0.503", "H -2.870 0.179 1.005", "H -1.929 2.064 -0.041", "H -1.803 3.548 -0.491", "H 1.452 1.606 -0.942", "H 0.170 2.345 -0.462"], "saddle 3": ["F 0.473 1.761 3.455", "Ge 0.614 0.697 1.976", "Si 2.717 -0.405 2.314", "Si 1.078 -1.299 -0.874", "O 0.624 2.051 0.756", "O -2.922 -1.121 -2.765", "O -1.938 -0.338 -0.486", "O -1.824 2.212 -0.361", "H -0.772 0.055 1.986", "H 3.373 0.284 3.453", "H 3.550 -0.282 1.097", "H 2.459 -1.823 2.651", "H 2.145 -0.381 -1.438", "H 0.750 -2.085 -2.134", "H 1.965 -2.320 -0.190", "H -0.896 2.283 -0.012", "H 1.358 1.988 0.124", "H -2.220 -1.462 -3.343", "H -3.540 -1.862 -2.661", "H -0.922 -0.628 -0.462", "H -2.321 -0.651 -1.375", "H -1.808 2.630 -1.237", "H -1.943 0.696 -0.474"]}, "run_times": ["search by a learned potential (OrbMol-v2) plus a model of solvation, 3 runs (11 to 23 atoms): 16 to 1,759 s each on 16 vCPUs (AMD EPYC, Intel Xeon).", "convergence of saddles, with the descents to their ends, by B3LYP-D4 in C-PCM water, in PySCF, 9 runs (23 atoms): 169 to 1,847 s each on 8 vCPUs (AMD EPYC, Intel Xeon).", "relaxation of the lowest candidates by B3LYP-D4 in C-PCM water, in PySCF, 4 runs (23 atoms): 263 to 710 s each on 8 vCPUs (AMD EPYC, Intel Xeon).", "vibrations by B3LYP-D4 in C-PCM water, in PySCF, 8 runs (23 atoms): 401 to 619 s each on 16 vCPUs (AMD EPYC).", "def2-TZVPD single points in PySCF, in four functionals in SMD water, and in ωB97M-V also in C-PCM and a vacuum, 17 runs (3 to 23 atoms): 18 to 744 s each on 4 vCPUs (AMD EPYC, Intel Xeon).", "relaxation of the lowest candidates by B3LYP-D4 in C-PCM water, in PySCF, 5 runs (3 to 12 atoms): 15 to 133 s each on 4 vCPUs (AMD EPYC).", "vibrations by B3LYP-D4 in C-PCM water, in PySCF, 5 runs (3 to 12 atoms): 7 to 235 s each on 4 vCPUs (AMD EPYC, Intel Xeon).", "search by a learned potential (OrbMol-v2) plus a model of solvation, 3 runs (3 to 9 atoms): 10 to 29 s each on 4 vCPUs (AMD EPYC)."]}